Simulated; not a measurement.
{"reaction": "Ru(dmpd)2 → Ru(dmpd) + dmpd", "what": "Loss of dmpd from bis(2,4-dimethylpentadienyl)ruthenium as a radical, in the gas", "ligands": {"dmpd": "2,4-dimethylpentadienyl"}, "about": "Each species is calculated as one uncharged molecule in vacuum, in its lowest form found, whatever its form in a real solid, liquid or vapour. Molecules are chosen to fill series, and some have never been made.", "series": ["Loss of X from Ru(dmpd)X as a radical, in the gas", "Loss of X from RuX2 as a radical, in the gas", "Loss of dmpd from Ru(dmpd)Z as a radical, in the gas"], "method": {"program": "The DFT code, in Gaussian basis sets, with all electrons and scalar relativity (X2C).", "structures": "Shapes, conformers and spins were searched with the learned potential OrbMol-v2. The lowest few of each spin were then relaxed in PBE0-D3(BJ), which also gave the harmonic vibrations. That used x2c-TZVPPall on C and H, and the energies' basis on other atoms.", "energies": "Single points on those structures, each with a search for lower electronic states, in x2c-TZVPPall (quadruple zeta from K on) with added diffuse functions, and with no counterpoise correction. Open shells are unrestricted, and so is a singlet where that lowers it. Each species has the spin that is lowest in ωB97M-V, which is the main method. ωB97M(2) is a double hybrid. Its second-order term can fail badly for a partly filled d shell, above all in the first row.", "CCSD(T)": "On restricted Hartree–Fock orbitals, in x2c-TZVPPall, plus MP2's change on going to x2c-QZVPPall with added diffuse functions. Hf to Hg instead have cc-pwCVTZ-PP and cc-pwCVQZ-PP, with core potentials. The valence is correlated, with any shells just under it, and the rest is frozen. It isn't extrapolated to a complete basis.", "thermal_terms": "An ideal gas at 1 bar, of rigid rotors with PBE0-D3(BJ)'s unscaled harmonic vibrations. The entropy of modes under about 100 cm⁻¹ is damped by Grimme's formula. Only one conformer counts, so entropies and free energies of floppy molecules are rough. All the methods share these terms, and the spin–orbit shift.", "charges_and_bond_orders": "Intrinsic charges and spin populations come from the DFT code's own form of intrinsic atomic orbitals, and bond orders are Wiberg–Mayer indices in similar orbitals.", "spin_orbit_coupling": "Its shift is that of self-consistent two-component PBE0, in a triple-zeta basis with spin–orbit core potentials on heavy atoms. A light degenerate radical has its first-order lowering instead, and a free F, Cl or Br atom has its hydride's shift plus that lowering (an atom's from the DFT code's built-in PBE atom)."}, "check_against_measurements": "This reaction counts as unchecked, as the check had too few cases like it. On 30 measured transition metals' bond enthalpies (nearly all to F, Cl or methyl, and none of them to Zr or Hf), ωB97M-V is off by a mean of 18 kJ/mol (4.8%), and passes the marks that were set beforehand.", "check_of_the_search": "Of 139 random reactions that were searched again, with 2.5 times the effort and other random starts, 0 of 263 species and 2 of 32 saddles came out over 4 kJ/mol lower. The largest fall in a barrier was 41 kJ/mol (13%). The reaction enthalpies moved by a mean of 0.1 kJ/mol (0.04%). That leaves out 1 whose repeat hadn't ended.", "doubts": ["Some of these results are doubtful; see the notes after them."], "products_less_reactants": {"enthalpy_at_298_K_kJ_per_mol": {"ωB97M-V": 465.4, "PBE0-D3(BJ)": 449.7, "r²SCAN-D4": 444.6, "ωB97M(2)": 521.7, "CCSD(T)": 497.2}, "agreement": "The 5 values agree on its sign. They span 77 kJ/mol, or 17% of ωB97M-V's.", "its_parts_kJ_per_mol": {"ωB97M-V electronic energy": 480.8, "spin–orbit shift": -1.0, "PBE0-D3(BJ) zero-point energy": -19.2, "heating to 298 K": 4.9}, "PBE0-D3(BJ)_entropy_at_298_K_J_per_mol_K": 250, "ωB97M-V_Gibbs_energy_at_1_bar_kJ_per_mol": {"298 K": 391, "500 K": 341, "700 K": 291}, "D3(BJ)_dispersion's_part_of_PBE0's_value_kJ_per_mol": 33.8}, "the_broken_bond_in_PBE0-D3(BJ)": {"ligand": "dmpd", "binds": "by 5 of its 5 possible donor atoms", "distances_Å": {"Ru–C": [2.162, 2.164, 2.184, 2.186, 2.205]}, "sum_of_those_bonds'_orders": 1.92, "ligand's_intrinsic_charge_e": -0.37, "ligand's_Bader_charge_e": -0.37, "electronic_energy_to_part_the_unrelaxed_fragments_kJ_per_mol": 606, "their_relaxation_afterwards_kJ_per_mol": {"the rest": -19, "the ligand": -121}}, "ceilings_on_the_rate": {"method": "A rough ceiling, as no path was searched: the equilibrium constant, times the rate at which the two products would rejoin if every collision of hard spheres 5 Å across did so, and at most kT/h. A barrier to rejoining, a change of spin or the need to line up makes the real rate lower, perhaps by powers of ten. It's the forward rate alone, in the high-pressure limit, so a small molecule at a reactor's pressure can be far slower, and a surface far faster. The rates aren't checked against measurements, and an error of 10 kJ/mol changes one 8-fold at 300 °C. The methods share their entropies, whose error can be tenfold too, and isn't in the spread.", "200 °C": {"log10_of_the_rate_per_s": {"ωB97M-V": -28.7, "PBE0-D3(BJ)": -26.9, "r²SCAN-D4": -26.4, "ωB97M(2)": -34.9, "CCSD(T)": -32.2}, "spread_across_methods_in_powers_of_ten": 8.5, "in_ωB97M-V": {"set_by": "the products' parting", "ΔH_kJ_per_mol": 465, "log10_of_the_prefactor_of_exp(−ΔH/RT)_per_s": 22.7}}, "300 °C": {"log10_of_the_rate_per_s": {"ωB97M-V": -19.8, "PBE0-D3(BJ)": -18.3, "r²SCAN-D4": -17.9, "ωB97M(2)": -24.9, "CCSD(T)": -22.6}, "spread_across_methods_in_powers_of_ten": 7.0, "in_ωB97M-V": {"set_by": "the products' parting", "ΔH_kJ_per_mol": 464, "log10_of_the_prefactor_of_exp(−ΔH/RT)_per_s": 22.5}}, "400 °C": {"log10_of_the_rate_per_s": {"ωB97M-V": -13.5, "PBE0-D3(BJ)": -12.3, "r²SCAN-D4": -11.9, "ωB97M(2)": -17.9, "CCSD(T)": -16.0}, "spread_across_methods_in_powers_of_ten": 6.0, "in_ωB97M-V": {"set_by": "the products' parting", "ΔH_kJ_per_mol": 463, "log10_of_the_prefactor_of_exp(−ΔH/RT)_per_s": 22.4}}}, "species": [{"species": "Ru(dmpd)2", "name": "bis(2,4-dimethylpentadienyl)ruthenium", "formula": "C14H22Ru", "spin": "singlet", "spins_tried": ["singlet", "triplet", "quintet"], "starts_relaxed": {"by the learned potential": 46, "by DFT, until clearly higher": 8}, "in_PBE0-D3(BJ)": {"bonds_to_the_centre": [{"ligand": "dmpd", "count": 2, "binds": "by 5 of its 5 possible donor atoms", "distances_Å": {"Ru–C": [2.162, 2.164, 2.184, 2.186, 2.205]}, "sum_of_those_bonds'_orders": 1.92, "ligand's_intrinsic_charge_e": -0.37}], "angles_degrees": {"dmpd–Ru–dmpd": [169]}, "centre's_charge_e": {"intrinsic": 0.73, "Bader": 0.74}, "dipole_moment_D": 1.92, "highest_filled_level_eV": -5.81, "orbital_gap_eV": 5.53, "zero_point_energy_kJ_per_mol": 847.9, "entropy_at_298_K_J_per_mol_K": 517, "strongest_harmonic_infrared_bands_[cm⁻¹,km/mol]": [[1051, 56], [3043, 111], [3109, 44], [3141, 77], [3149, 63]], "atoms_Å": "Ru 0.000 0.000 0.000; C -0.209 1.812 -1.202; C 0.231 2.147 0.103; C 1.531 2.864 0.323; C -0.515 1.743 1.249; C -1.588 0.817 1.260; C -2.025 0.292 2.598; C -2.147 0.262 0.073; H 0.502 2.003 -1.999; H -1.236 1.957 -1.500; H 2.235 2.632 -0.477; H 1.369 3.946 0.308; H 1.990 2.603 1.278; H -0.093 1.999 2.216; H -2.375 -0.736 2.515; H -2.864 0.892 2.962; H -1.232 0.335 3.346; H -2.474 0.884 -0.746; H -2.782 -0.603 0.232; C 0.288 -1.395 -1.630; C 1.554 -0.838 -1.289; C 2.343 -0.100 -2.332; C 2.051 -0.807 0.038; C 1.337 -1.192 1.210; C 1.891 -0.781 2.543; C 0.100 -1.877 1.112; H -0.070 -1.135 -2.621; H 0.003 -2.389 -1.323; H 1.683 0.314 -3.095; H 3.019 -0.799 -2.833; H 2.944 0.707 -1.912; H 2.970 -0.249 0.192; H 1.085 -0.610 3.257; H 2.495 0.126 2.476; H 2.520 -1.578 2.949; H -0.021 -2.721 0.450; H -0.457 -1.974 2.039"}}, {"species": "Ru(dmpd)", "name": "(2,4-dimethylpentadienyl)ruthenium", "formula": "C7H11Ru", "spin": "doublet", "⟨S²⟩_in_ωB97M-V": 0.757, "spins_tried": ["doublet", "quartet", "sextet"], "electronic_energies_of_other_low_spins_over_this_one_kJ_per_mol": {"quartet": {"ωB97M-V": 29.6, "PBE0-D3(BJ)": 23.1, "r²SCAN-D4": 23.8, "ωB97M(2)": 49.8}}, "starts_relaxed": {"by the learned potential": 38, "by DFT, until clearly higher": 3}, "in_PBE0-D3(BJ)": {"bonds_to_the_centre": [{"ligand": "dmpd", "count": 1, "binds": "by 5 of its 5 possible donor atoms", "distances_Å": {"Ru–C": [2.037, 2.064, 2.111, 2.191, 2.217]}, "sum_of_those_bonds'_orders": 2.72, "ligand's_intrinsic_charge_e": -0.4}], "centre's_charge_e": {"intrinsic": 0.39, "Bader": 0.4}, "centre's_intrinsic_spin_population": 0.86, "dipole_moment_D": 1.85, "highest_filled_level_eV": -4.22, "orbital_gap_eV": 2.62, "zero_point_energy_kJ_per_mol": 417.2, "entropy_at_298_K_J_per_mol_K": 403, "strongest_harmonic_infrared_bands_[cm⁻¹,km/mol]": [[1016, 30], [3035, 64], [3060, 28], [3098, 24], [3123, 34]], "atoms_Å": "Ru 0.000 0.000 0.000; C -1.075 0.772 1.645; C -1.693 1.112 0.398; C -3.087 0.622 0.114; C -1.045 1.838 -0.669; C 0.339 2.012 -0.799; C 0.912 2.451 -2.113; C 1.204 1.616 0.296; H -1.667 0.120 2.282; H -0.471 1.477 2.204; H -3.301 -0.286 0.679; H -3.816 1.377 0.425; H -3.247 0.421 -0.947; H -1.643 2.010 -1.559; H 1.804 1.871 -2.359; H 1.222 3.500 -2.063; H 0.196 2.346 -2.929; H 1.105 2.084 1.271; H 2.253 1.491 0.016"}}, {"species": "dmpd", "name": "2,4-dimethylpentadienyl radical", "formula": "C7H11", "smiles": "[CH2]C(C)=CC(=C)C", "spin": "doublet", "⟨S²⟩_in_ωB97M-V": 0.806}], "notes_on_the_results": {"doubts": ["ωB97M-V's reaction energy is 32 kJ/mol below CCSD(T)'s 513 (both electronic), so the main value is unsure.", "The reaction energy by ωB97M(2) lies 56 kJ/mol outside the range of ωB97M-V, PBE0-D3(BJ) and r²SCAN-D4. Either side may be wrong, as where one determinant describes a species badly."]}, "run_times": ["search over shapes, conformers and spins, with the learned potential OrbMol-v2, 3 runs (18 to 37 atoms): 81 to 693 s each on 4 vCPUs (AMD EPYC).", "PBE0-D3(BJ) relaxations and vibrations, in the DFT code (37 atoms): 1,028 s on 16 vCPUs (AMD EPYC).", "single points in four functionals, with PBE0's charges and bond orders, in the DFT code (37 atoms): 334 s on 16 vCPUs (AMD EPYC).", "PBE0-D3(BJ) relaxations and vibrations, in the DFT code, 2 runs (18 to 19 atoms): 41 to 634 s each on 8 vCPUs (AMD EPYC).", "single points in four functionals, with PBE0's charges and bond orders, in the DFT code, 3 runs (18 to 19 atoms): 38 to 343 s each on 8 vCPUs (AMD EPYC).", "PBE0 single points without and with spin–orbit coupling, in the DFT code (37 atoms): 31 s on 16 vCPUs (AMD EPYC).", "CCSD(T) in a triple-zeta basis, and MP2 in a quadruple-zeta one, in the DFT code, 2 runs (19 to 37 atoms): 127 to 206 s each on one H200.", "PBE0 single points without and with spin–orbit coupling, in the DFT code (19 atoms): 98 s on 8 vCPUs (AMD EPYC).", "PBE0 single points without and with spin–orbit coupling, in the DFT code (18 atoms): 74 s on 4 vCPUs (AMD EPYC).", "CCSD(T) in a triple-zeta basis, and MP2 in a quadruple-zeta one, in the DFT code (18 atoms): 644 s on 16 vCPUs (AMD EPYC).", "PBE0-D3(BJ) single points of the two unrelaxed fragments, in the DFT code (19 atoms): 14 s on 16 vCPUs (AMD EPYC)."]}